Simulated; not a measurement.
{"subject": "a clean grain boundary", "material": "MgO (rock salt)", "boundary": "Σ21 (4-21)[11-2] symmetric tilt boundary", "method": "Plane-wave PAW DFT in our DFT code, at 0 K, without vibrations or spin–orbit coupling. The cell is a periodic bicrystal of 142 atoms, with two equivalent boundaries about 17 Å apart. r²SCAN relaxed its atoms (to 0.01 eV/Å, from a shaken start in place of the program's test for saddles) and its third vector, with the other two held at r²SCAN's bulk lattice. The boundary's energy is the bicrystal's excess over the perfect crystal, on the same k-points in the plane. The work of separation is the energy to part one boundary into two faces in 2 times its repeat, so it has no plastic work and no larger reconstruction. The faces are as the cut leaves them, and may keep part of the boundary. r²SCAN relaxed the faces on a coarser mesh, and their energy is on one as fine as the bicrystal's. The values in HSE06 and PBEsol are single points on r²SCAN's structures, scaled evenly to each method's own bulk volume. The bicrystal's mesh has 12 k-points (8 in HSE06), a Gaussian smearing of 0.01 eV is extrapolated to none, and the smooth cutoff's middle is 540 eV in r²SCAN, 510 eV in HSE06 and 510 eV in PBEsol. The search for lower electronic states was on for these energies.", "search": "Potentials only proposed the structures. 943 trials, many with annealing, varied the grains' slide and the boundary's number of atoms, in one coincidence cell alone, at the crystal's own composition. Most ran on the learned potential NEP89, and the learned potential PET-MAD ranked the best. The first two searches, which were independent, ended on the same energy. r²SCAN relaxed 3 candidates, and this is the lowest that ended soundly, or the simplest within 0.003 J/m² plus 0.7% of it. The cut is the weakest that the potential found among 16 from an anneal on formal charges, with the two weakest compared in r²SCAN.", "lab_check": "Too few measurements could be compared to pass or fail our energies of oxides' boundaries. The mean error of r²SCAN was 0.83 J/m² for 2 loosely measured polycrystals, MgO and Al₂O₃ (45% of their size). Two or three ordered boundaries stood for each.", "our_tests": "These are of samples from all our crystals. Of 62 boundaries searched again, about three times as long and from other seeds, 4 fell by 3 to 5% in energy and no other by over 1%. In 30, grains 1.7 times as thick changed the energy by 1.3% on average (at most 6.5%), and the excess volume by 0.03 Å (10% of its mean). Relaxing 13 again, with no symmetry and the program's own tolerances and test for saddles, left 12 within 0.5%, while one grain of the other transformed. On six, VASP's r²SCAN was within 3% of our DFT code's in the work of separation, and in the energy within 4%, or 0.003 J/m² for a twin of 0.02.", "doubts": ["Its work of separation is an upper bound, as a larger repeat or a further search may find a weaker cut."], "geometry": {"relation": "The upper grain is the lower one turned by 180° about the boundary's normal.", "disorientation_deg": 44.4, "lower_grain's_directions": {"x": "[11-2]", "y": "[132]"}, "r²SCAN_lattice_constants_A": [4.204, 4.204, 4.204], "in_series": ["symmetric tilt about [11-2], at 44.4° (the tilt angle, which is 0° on (1-10))"]}, "boundary_energy_J_m2": {"r²SCAN": 2.379, "HSE06": 2.268, "PBEsol": 2.254}, "work_of_separation_J_m2": {"r²SCAN": 2.01, "HSE06": 1.84, "PBEsol": 1.87}, "agreement": "The methods agree on the sign of the boundary's energy, and span 5% of r²SCAN's value. The methods agree on the sign of the work of separation, and span 8% of r²SCAN's value.", "r²SCAN_plain_faces": {"about": "r²SCAN relaxed the perfect crystal's slab, 14 Å thick or more and in its smallest repeat, at the flat cut on this plane that the potential found weakest. Where the grains' planes differ, it's the mean of their two slabs. Those faces may be polar, and then lie far above the reconstructed ones that a real crystal would have. The work to those faces is the work of that cleaving less the boundary's energy.", "work_of_cleaving_the_perfect_crystal_J_m2": 4.99, "work_of_separation_to_those_faces_J_m2": 2.61}, "r²SCAN_form": {"about": "A bond joins unlike atoms within 2.63 Å, so any between like atoms go uncounted. An atom is disturbed if its nearest shells, of twelve or more atoms, lie, as a root mean square, over a tenth of the shortest bond from their places in either grain. A hole's radius is the distance from its middle to the nearest nucleus. Counts are for one boundary.", "excess_volume_A3_per_A2": 1.06, "repeat_in_coincidence_cells": 1, "repeat's_area_A2": 40.5, "the_boundary's_plane_is": "a glide plane", "disturbed_atoms_per_nm2": 59.3, "net_bonds_missing_per_nm2": 24.7, "bonds_cut_in_separation_per_nm2": 21.0, "shortest_distances_A": {"bicrystal": {"Mg–Mg": 2.71, "Mg–O": 1.84, "O–O": 2.79}, "bulk": {"Mg–Mg": 2.97, "Mg–O": 2.1, "O–O": 2.97}}, "roomiest_hole's_radius_A": {"bicrystal": 2.45, "bulk": 1.82}}, "r²SCAN_sites": {"about": "The 12 most disturbed of the boundary's unlike sites, and then the bulk's.", "columns": ["element", "height_over_the_boundary_A", "in_each_repeat", "bonds", "shortest_bond_A", "mean_bond_A", "voronoi_volume_A3", "bader_charge_e"], "rows": [["Mg", 0.94, 2, 4, 1.84, 1.94, 12.0, 1.71], ["O", 0.9, 2, 4, 1.84, 1.94, 12.2, -1.71], ["Mg", 1.05, 2, 5, 1.98, 2.12, 12.5, 1.74], ["O", 1.08, 2, 5, 1.98, 2.11, 12.3, -1.73], ["O", 1.7, 2, 5, 1.95, 2.06, 11.3, -1.74], ["Mg", 1.72, 2, 5, 1.97, 2.06, 11.3, 1.74], ["Mg", 2.23, 2, 5, 2.0, 2.06, 11.6, 1.73], ["O", 2.19, 2, 5, 1.98, 2.05, 11.5, -1.73], ["Mg", 2.5, 2, 6, 1.96, 2.11, 9.3, 1.75], ["O", 2.52, 2, 6, 1.99, 2.12, 9.5, -1.75], ["Mg", 3.05, 2, 6, 2.0, 2.13, 9.6, 1.74], ["O", 3.05, 2, 6, 2.0, 2.14, 9.7, -1.74], ["Mg", "bulk", null, 6, 2.1, 2.1, 9.3, 1.74], ["O", "bulk", null, 6, 2.1, 2.1, 9.3, -1.74]]}, "band_edges_eV": {"about": "The bicrystal's levels are of its sampled k-points alone, which can miss their extremes by tenths of an eV, and a level within about 0.05 eV of an edge can't be told from it. The grains' edges are the perfect crystal's, aligned by the potentials at the atoms in their middles, and where the grains differ, the edge nearer to midgap is taken, and their offset alone narrows the cell's gap. A level beyond its edge, or a gap wider than the crystal's, comes from that sampling or the thin grains, and means only that no level was found in the gap there.", "r²SCAN": {"gap": 4.04, "the_perfect_crystal's_gap": 5.69, "highest_filled_level_over_the_valence_edge": 0.1, "lowest_empty_level_over_the_conduction_edge": -1.55}, "HSE06": {"gap": 5.0, "the_perfect_crystal's_gap": 6.55, "highest_filled_level_over_the_valence_edge": 0.06, "lowest_empty_level_over_the_conduction_edge": -1.48}, "PBEsol": {"gap": 3.35, "the_perfect_crystal's_gap": 4.62, "highest_filled_level_over_the_valence_edge": 0.08, "lowest_empty_level_over_the_conduction_edge": -1.18}}, "r²SCAN_other_forms": [{"repeat_in_coincidence_cells": 1, "boundary_energy_J_m2": 2.513, "excess_volume_A3_per_A2": 0.98}, {"repeat_in_coincidence_cells": 1, "boundary_energy_J_m2": 2.535, "excess_volume_A3_per_A2": 1.14}], "r²SCAN_structure": {"about": "The relaxed bicrystal, in Cartesian Å. One boundary lies at z = 17.32, and the other at about -1.", "cell": [[5.149, 0.0, 0.0], [0.0, 7.865, 0.0], [-0.861, 1.681, 34.69]], "atoms": ["O 1.32 3.06 0.53", "Mg 3.90 7.04 0.55", "O 2.14 0.23 1.01", "Mg 4.73 4.18 1.06", "Mg 0.40 1.39 1.32", "O 2.96 5.33 1.34", "O 3.86 2.57 1.87", "Mg 1.28 6.52 1.87", "Mg 2.15 3.61 2.35", "O 4.72 7.55 2.36", "Mg 3.00 0.85 2.77", "O 0.43 4.79 2.79", "O 1.28 1.96 3.27", "Mg 3.85 5.91 3.28", "Mg 4.73 3.08 3.72", "O 2.15 7.01 3.72", "O 3.00 4.22 4.16", "Mg 0.43 0.29 4.17", "O 3.86 1.41 4.63", "Mg 1.29 5.34 4.63", "Mg 2.14 2.52 5.09", "O 4.72 6.46 5.10", "O 0.43 3.65 5.55", "Mg 3.00 7.59 5.55", "O 1.29 0.84 6.01", "Mg 3.86 4.78 6.01", "Mg 4.72 1.96 6.47", "O 2.15 5.90 6.47", "O 3.00 3.09 6.92", "Mg 0.43 7.02 6.93", "Mg 1.29 4.21 7.38", "O 3.86 8.15 7.38", "Mg 2.15 1.40 7.84", "O 4.72 5.34 7.84", "O 0.43 2.53 8.30", "Mg 3.00 6.46 8.30", "O 1.29 7.58 8.76", "Mg 3.86 3.65 8.76", "Mg 4.72 0.84 9.22", "O 2.15 4.77 9.22", "O 3.00 1.97 9.68", "Mg 0.43 5.90 9.68", "Mg 1.29 3.09 10.13", "O 3.86 7.02 10.13", "Mg 2.15 8.14 10.60", "O 4.72 4.21 10.60", "O 0.43 1.41 11.05", "Mg 3.00 5.34 11.05", "Mg 3.86 2.52 11.51", "O 1.29 6.46 11.52", "Mg 4.72 7.58 11.98", "O 2.14 3.65 11.98", "O 3.00 0.85 12.42", "Mg 0.42 4.79 12.42", "Mg 1.29 1.96 12.86", "O 3.87 5.90 12.88", "O 4.72 3.07 13.35", "Mg 2.15 7.01 13.37", "O 0.43 8.17 13.78", "Mg 3.00 4.26 13.79", "Mg 3.87 1.35 14.27", "O 1.29 5.30 14.27", "O 2.19 2.54 14.80", "Mg 4.75 6.48 14.82", "Mg 0.42 3.68 15.09", "O 3.01 7.63 15.13", "Mg 1.24 0.82 15.60", "O 3.82 4.80 15.61", "O -0.17 2.15 16.24", "Mg 2.39 6.13 16.27", "Mg 3.26 3.10 16.38", "O 0.60 7.02 16.41", "O 3.18 3.09 18.22", "Mg 0.68 7.03 18.25", "Mg -0.19 2.20 18.36", "O 2.41 6.08 18.40", "O 1.25 8.73 19.02", "Mg 3.82 4.75 19.04", "O 0.43 3.70 19.50", "Mg 3.00 7.61 19.55", "Mg 2.17 2.54 19.81", "O -0.38 6.47 19.83", "O 3.86 1.36 20.36", "Mg 1.30 5.28 20.36", "Mg 0.42 8.19 20.84", "O 3.00 4.24 20.85", "Mg -0.43 3.08 21.26", "O 2.14 7.01 21.28", "O 1.29 1.97 21.76", "Mg 3.87 5.89 21.77", "Mg 3.00 8.72 22.21", "O 0.43 4.78 22.21", "O -0.43 7.58 22.66", "Mg 2.14 3.64 22.66", "O 3.86 2.52 23.12", "Mg 1.29 6.45 23.12", "Mg 0.43 1.41 23.58", "O 3.00 5.34 23.59", "O 2.14 8.14 24.04", "Mg -0.43 4.21 24.04", "O 1.29 3.09 24.50", "Mg 3.86 7.02 24.50", "Mg 3.00 1.97 24.96", "O 0.43 5.90 24.96", "O -0.43 8.71 25.42", "Mg 2.14 4.77 25.42", "O 3.86 3.65 25.87", "Mg 1.29 7.58 25.88", "Mg 0.43 2.53 26.33", "O 3.00 6.46 26.33", "O 2.14 1.40 26.80", "Mg -0.43 5.34 26.79", "O 1.29 4.21 27.25", "Mg 3.86 8.14 27.25", "Mg 3.00 3.09 27.71", "O 0.43 7.02 27.72", "Mg 2.15 5.90 28.18", "O -0.43 1.97 28.18", "O 3.86 4.76 28.62", "Mg 1.29 8.69 28.62", "Mg 0.42 3.66 29.06", "O 3.00 7.58 29.08", "O 2.14 2.54 29.55", "Mg -0.44 6.47 29.57", "O 1.28 5.31 29.98", "Mg 3.86 9.22 29.99", "Mg 2.99 4.27 30.47", "O 0.43 8.18 30.47", "O -0.48 3.08 31.00", "Mg 2.12 7.00 31.02", "Mg 1.29 1.93 31.29", "O 3.85 5.85 31.33", "Mg 0.47 4.79 31.80", "O 3.04 8.68 31.82", "O 1.88 3.47 32.44", "Mg -0.68 7.35 32.47", "Mg 3.60 2.51 32.58", "O 1.11 6.46 32.61", "O 3.69 2.53 34.42", "Mg 1.03 6.44 34.45", "Mg 1.90 3.42 34.57", "O -0.69 7.40 34.60"]}, "run_times": ["search for the boundary's low forms, on the learned potential NEP89 (in LAMMPS) and the learned potential PET-MAD, 2 runs: 480 to 556 s each on 16 vCPUs (Intel Xeon).", "r²SCAN relaxation of the bulk, in our DFT code (2 atoms): 5 s on 16 vCPUs (AMD EPYC).", "r²SCAN relaxation of one form of the boundary, with single points of it and of the perfect crystal, in our DFT code, 3 runs (132 to 142 atoms): 133 to 586 s each on 16 vCPUs (Intel Xeon).", "r²SCAN single points of the bicrystal and the perfect crystal, in our DFT code, 3 runs (132 to 142 atoms): 130 to 416 s each on 16 vCPUs (AMD EPYC, Intel Xeon).", "search for the weakest cut, on the learned potential PET-MAD, 2 runs (142 to 284 atoms): 149 to 225 s each on 16 vCPUs (Intel Xeon).", "r²SCAN relaxation and single point of the cleaved cell, in our DFT code, 2 runs (62 to 142 atoms): 88 to 363 s each on 16 vCPUs (Intel Xeon).", "r²SCAN relaxation and single point of the cleaved cell, in our DFT code, 4 runs (284 atoms): 26 to 28 s each on one H100.", "search for the weakest cut, by annealing on formal charges and then on the learned potential PET-MAD (284 atoms): 396 s on 16 vCPUs (AMD EPYC).", "HSE06 relaxation of the bulk, in our DFT code (2 atoms): 25 s on 16 vCPUs (AMD EPYC).", "HSE06 single points of the bicrystal and the perfect crystal, in our DFT code (142 atoms): 85 s on one H100.", "HSE06 single point of the cleaved cell, in our DFT code (284 atoms): 127 s on one H100.", "PBEsol relaxation of the bulk, in our DFT code (2 atoms): 5 s on 16 vCPUs (AMD EPYC).", "PBEsol single points of the bicrystal and the perfect crystal, in our DFT code (142 atoms): 410 s on 16 vCPUs (Intel Xeon).", "PBEsol single point of the cleaved cell, in our DFT code (284 atoms): 17 s on one H100.", "search for the perfect crystal's weakest flat cut, on the learned potential PET-MAD (62 atoms): 37 s on 8 vCPUs (AMD EPYC)."]}